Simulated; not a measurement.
{"formula": "C5HN7", "space_group": "P2_1/c", "property": "electric field gradients and quadrupole couplings", "method": {"name": "r²SCAN+rVV10", "program": "dft", "known_error": "In our tests on 74 crystals, 83 quadrupole couplings of various elements lay typically 10% from the measured ones, and within 25% four times in five, though small ones can be far off."}, "notes": ["The gradients are for atoms at rest. Vzz is the tensor's principal value of largest size. A coupling is the size of eQVzz/h, for the isotope's tabulated quadrupole moment Q (Stone, IAEA, INDC(NDS)-0833, 2021). A site's number counts its element's sites in the structure's order.", "Our tests had no ²H, and no ¹⁴N in a molecule. Where water or a CH₃, NH₃ or NH₄ group turns, a measured coupling is an average, and can be far smaller.", "The remaining notes are on the crystal's structure and ground state.", "In a crystal of molecules, the gap in r²SCAN+rVV10 was typically 35 to 45% narrower than by G₀W₀ in our tests."], "values": {"sites": {"C1": {"Vzz_1e21_V_per_m2": 0.68, "asymmetry": 0.45}, "C2": {"Vzz_1e21_V_per_m2": -2.98, "asymmetry": 0.01}, "C3": {"Vzz_1e21_V_per_m2": 1.67, "asymmetry": 0.12}, "C4": {"Vzz_1e21_V_per_m2": -3.53, "asymmetry": 0.06}, "C5": {"Vzz_1e21_V_per_m2": -0.9, "asymmetry": 0.55}, "H": {"Vzz_1e21_V_per_m2": 2.71, "asymmetry": 0.17, "isotope": "2H", "quadrupole_coupling_size_MHz": 0.187, "highest_NQR_line_MHz": 0.148}, "N1": {"Vzz_1e21_V_per_m2": -8.31, "asymmetry": 0.3, "Vzz_axis": "towards a neighbouring C", "isotope": "14N", "quadrupole_coupling_size_MHz": 4.11, "highest_NQR_line_MHz": 3.39}, "N2": {"Vzz_1e21_V_per_m2": -7.46, "asymmetry": 0.42, "Vzz_axis": "at 49° to its shortest bond (to C)", "isotope": "14N", "quadrupole_coupling_size_MHz": 3.69, "highest_NQR_line_MHz": 3.15}, "N3": {"Vzz_1e21_V_per_m2": -4.94, "asymmetry": 0.67, "Vzz_axis": "at 88° to the line to its nearest atom, an H", "isotope": "14N", "quadrupole_coupling_size_MHz": 2.44, "highest_NQR_line_MHz": 2.24}, "N4": {"Vzz_1e21_V_per_m2": -7.16, "asymmetry": 0.31, "Vzz_axis": "towards a neighbouring C", "isotope": "14N", "quadrupole_coupling_size_MHz": 3.54, "highest_NQR_line_MHz": 2.93}, "N5": {"Vzz_1e21_V_per_m2": 1.53, "asymmetry": 0.49, "Vzz_axis": "at 53° to its shortest bond (to N)", "isotope": "14N", "quadrupole_coupling_size_MHz": 0.757, "highest_NQR_line_MHz": 0.661}, "N6": {"Vzz_1e21_V_per_m2": 10.7, "asymmetry": 0.27, "Vzz_axis": "at 17° to its shortest bond (to N)", "isotope": "14N", "quadrupole_coupling_size_MHz": 5.31, "highest_NQR_line_MHz": 4.34}, "N7": {"Vzz_1e21_V_per_m2": 4.91, "asymmetry": 0.15, "Vzz_axis": "at 88° to its shortest bond (to N)", "isotope": "14N", "quadrupole_coupling_size_MHz": 2.43, "highest_NQR_line_MHz": 1.91}}}, "structure": {"cell": {"a": 7.218, "b": 12.68, "c": 9.223, "beta": 127.82}, "sites": [["C", "4e", 0.015, 0.244, 0.5029], ["C", "4e", 0.0144, 0.5772, 0.1615], ["C", "4e", 0.0764, 0.6796, 0.1494], ["C", "4e", 0.2026, 0.22, 0.6863], ["C", "4e", 0.263, 0.6704, 0.7269], ["H", "4e", 0.3751, 0.7128, 0.4292], ["N", "4e", 0.04, 0.5082, 0.8356], ["N", "4e", 0.1032, 0.6625, 0.547], ["N", "4e", 0.2538, 0.7372, 0.2952], ["N", "4e", 0.3575, 0.2008, 0.8368], ["N", "4e", 0.4317, 0.5157, 0.7734], ["N", "4e", 0.4331, 0.5982, 0.8455], ["N", "4e", 0.4527, 0.0623, 0.2271]], "relaxed_in": "r²SCAN+rVV10", "starting_structure": "a measured one from the Crystallography Open Database"}, "ground_state": {"method": "r²SCAN+rVV10", "program": "dft", "energy_above_hull_meV_per_atom": 446, "magnetic_order": "none"}, "notes_on_the_results": {"notes": ["By Löwdin's projections, N1's p orbital along the axis of Vzz holds 1.50 electrons, and the two across it 1.09 each on average; N2's p orbital along the axis of Vzz holds 1.57 electrons, and the two across it 1.17 each on average; N6's p orbital along the axis of Vzz holds 0.98 electrons, and the two across it 1.44 each on average. These counts move charge from anions to cations, so they compare only between sites with like neighbours, and to about 0.03 electron. In our tests such counts followed large changes of a gradient, but not always those of about 10%."]}, "run_times": {"this_property": ["r²SCAN+rVV10 single point with electric field gradients (52 atoms, 60 k-points): 15 s on 16 vCPUs (AMD EPYC).", "r²SCAN+rVV10 single point (52 atoms, 60 k-points): 52 s on 16 vCPUs (Intel Xeon).", "Together these used 18 vCPU-minutes."]}}